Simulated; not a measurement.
{"formula": "AlAs", "space_group": "F-43m", "property": "a dopant's or impurity's charge states, levels and formation energy", "of": {"defect": "interstitial Zn"}, "series": ["Guests between the atoms in AlAs (F-43m)", "Zn between the atoms in different crystals"], "results": {"r²SCAN": {"method": {"name": "r²SCAN supercell at one k-point, searched from several starting structures in PBEsol, corrected for its size, and set against HSE06's band edges, with the energies of the states that are stable or nearly so from a larger supercell of 128 atoms", "program": "VASP 6.6.1 for the supercells and the alignment of the band edges, and our DFT code for the host's permittivities, gap in HSE06 and competing phases, with our own scripts for the search, the relaxations and the size correction", "known_error": "As it's run here, against 10 measured levels of interstitials (all in Si or Ge), this method was 0.08 eV off on average, or 7% of the gap (18% at worst), where guessing mid-gap is 27% off. Any that it didn't find in the gap (2) count as at its edge. That passed our mark. The tests of the method as it's run here weren't blind: the calculation, and our rules for which values count, were refined after results on those cases had been seen, though nothing was fitted to them. Formation energies were checked only for 8 interstitial 3d metals in Si, and were 0.43 eV (16%) from measured ones on average, and mostly too low.", "formation_energies": "They are VASP's, all lowered by 0.03 eV, which is our DFT code's difference from it on single points at a charge of +2, each with its own elements. That is because VASP's PAW files here are lighter."}, "values": {"host_band_gap_in_HSE06_eV": 2.09, "stable_charges": [2, 0], "further_charges_may_be_stable": true, "transition_levels": [{"charges": "+2/0", "above_valence_band_eV": 1.26, "below_conduction_band_eV": 0.83}], "formation_energy_with_fermi_level_at_valence_band_top_eV": {"+2": 0.05, "+1": 1.33, "0": 2.57}, "formation_energy_with_fermi_level_in_mid_gap_eV": 2.14, "growth_for_these_energies": {"favours_the_defect": "most", "chemical_potentials_from_elements_at_0_K_eV": {"Zn": 0.0}, "in_equilibrium_with": ["elemental Zn"]}, "capture_of_a_carrier": {"charge_before": 0, "captures": "hole", "zero_phonon_line_eV": 1.24, "relaxation_energy_eV": 0.16, "mean_phonon_energy_meV": 38, "huang_rhys_factor": 4.3, "classical_barrier_to_nonradiative_capture_eV": 1.78, "emission_peak_if_radiative_eV": 1.08, "emission_width_at_300_K_eV": 0.23}}, "bader_charges": {"method": "Bader's partition of r²SCAN's density in our DFT code, on VASP's structures and spins, in units of e. They are usually much smaller than formal charges.", "by_the_cell's_charge": {"+2": {"guest": 0.62, "nearest_neighbours": [{"element": "Al", "count": 6, "in_the_perfect_crystal": 2.11}, {"element": "As", "count": 4, "mean_charge": -1.95, "in_the_perfect_crystal": -2.11}]}, "0": {"guest": -0.29, "nearest_neighbours": [{"element": "Al", "count": 4, "mean_charge": 2.08, "in_the_perfect_crystal": 2.11}, {"element": "As", "count": 6, "mean_charge": -2.03, "in_the_perfect_crystal": -2.11}]}}}, "second_code": {"method": "Our DFT code repeated the stable states in r²SCAN as single points on VASP's structures and spins, with its own PAW files and its own energies of the elements. It then searched each for a lower electronic state, with the spin free and the atoms held. The structures, the band edges, any change in a larger supercell and any hydrogen-like estimate are taken from the first calculation, so those aren't checked.", "levels_above_valence_band": {"(+2/0)": {"VASP_eV": 1.26, "dft_eV": 1.28, "difference_as_percent_of_the_gap": 1.0}}, "formation_energy_from_the_elements_in_mid_gap": {"VASP_eV": 2.18, "dft_eV": 2.14, "difference_as_percent": -1.6}, "search_by_charge": {"+2": "It found no state more than 0.05 eV lower.", "0": "It found no state more than 0.05 eV lower."}}, "g0w0": {"method": "Our DFT code ran G₀W₀ from r²SCAN, without spin–orbit coupling, on the host's own cell, with a k-mesh of 4×4×4, and on the defect's closed shells, with the supercell's 54 sites and one k-point. A closed shell's quasiparticle gives the level with the atoms held, and our own code corrects that for the cell's size, taking its charge as a point. VASP's energy of the relaxation that follows is added where an electron leaves, and subtracted where one arrives. A level that takes several electrons at once is the mean of its steps. These levels weren't converged in the cell's size or checked against measurements, and a d or f level can depend strongly on the functional from which G₀W₀ starts.", "host's_gap_eV": 2.4, "levels": {"(+2/0)": {"r²SCAN's_level_as_percent_of_HSE06's_gap": 60, "G₀W₀'s_level_above_its_valence_band_eV": 1.45, "as_percent_of_its_gap": 60, "steps": [{"from_charge": 2, "to_charge": 1, "G₀W₀'s_level_with_the_atoms_held_eV": 1.6, "r²SCAN's_relaxation_energy_eV": 0.17, "change_in_a_larger_supercell_eV": 0.01}, {"from_charge": 0, "to_charge": 1, "G₀W₀'s_level_with_the_atoms_held_eV": 1.29, "r²SCAN's_relaxation_energy_eV": 0.16, "change_in_a_larger_supercell_eV": -0.01}]}}}}, "HSE06": {"method": {"name": "HSE06 supercell at one k-point, with the atoms relaxed from where r²SCAN left them after a search in PBEsol, and corrected for its size, with r²SCAN's changes of energy in a larger supercell of 128 atoms", "program": "Our DFT code, after the semilocal runs in VASP 6.6.1, with our own scripts for the search, the relaxations and the size correction", "known_error": "As it's run here, against 9 measured levels of interstitials (all in Si or Ge), this method was 0.13 eV off on average, or 12% of the gap (28% at worst), where guessing mid-gap is 26% off. Any that it didn't find in the gap (2) count as at its edge. That missed our pass mark, since it lacked over a fifth of the levels. It gave no value for 1 more. The tests of the method as it's run here weren't blind: the calculation, and our rules for which values count, were refined after results on those cases had been seen, though nothing was fitted to them."}, "values": {"host_band_gap_eV": 2.09, "stable_charges": [2, 0], "further_charges_may_be_stable": true, "transition_levels": [{"charges": "+2/0", "above_valence_band_eV": 1.32, "below_conduction_band_eV": 0.77}]}}, "DD-RSH-CAM": {"method": {"name": "DD-RSH-CAM supercell at one k-point, with the atoms relaxed from where r²SCAN left them after a search in PBEsol, and corrected for its size, with r²SCAN's changes of energy in a larger supercell of 128 atoms", "program": "Our DFT code, after the semilocal runs in VASP 6.6.1, with our own scripts for the search, the relaxations and the size correction", "known_error": "As it's run here, against 9 measured levels of interstitials (all in Si or Ge), this method was 0.23 eV off on average, or 20% of the gap (54% at worst), and mostly too high, where guessing mid-gap is 26% off. Any that it didn't find in the gap (2) count as at its edge. That missed our pass mark, since it lacked over a fifth of the levels. It gave no value for 1 more. The tests of the method as it's run here weren't blind: the calculation, and our rules for which values count, were refined after results on those cases had been seen, though nothing was fitted to them."}, "values": {"host_band_gap_eV": 2.23, "stable_charges": [2, 1, 0], "further_charges_may_be_stable": true, "transition_levels": [{"charges": "+2/+1", "above_valence_band_eV": 1.44, "below_conduction_band_eV": 0.79}, {"charges": "+1/0", "above_valence_band_eV": 1.48, "below_conduction_band_eV": 0.75}], "capture_of_a_carrier": {"charge_before": 1, "captures": "hole", "zero_phonon_line_eV": 1.44, "relaxation_energy_eV": 0.6, "mean_phonon_energy_meV": null, "huang_rhys_factor": null, "classical_barrier_to_nonradiative_capture_eV": null, "emission_peak_if_radiative_eV": 0.85, "emission_width_at_300_K_eV": null}}}}, "formation_energy_from_the_elements_in_mid_gap": {"about": "The guest comes from its element at 0 K, and any atom that it replaces returns to its own, so no compound limits their chemical potentials. The Fermi level is in the middle of HSE06's gap, and each method has its own lowest charge there. The elements have r²SCAN's structures and magnetic orders in each method, but for weak moments and moves worth under 0.05 eV, and any change that r²SCAN found in a larger supercell is added in each. Unless it's noted otherwise, the r²SCAN and rev-vdW-DF2 values are VASP's, shifted by our DFT code's difference from it on single points in r²SCAN. The HSE06 value comes from the same code and supercells as its levels, with no dispersion forces. The rev-vdW-DF2 value comes from single points in VASP on r²SCAN's structures and spins, at each charge within 0.5 eV of the lowest in r²SCAN. HSE06's and rev-vdW-DF2's formation energies haven't been checked against measurements.", "r²SCAN": {"program": "VASP, shifted towards our DFT code", "charge": 2, "energy_eV": 2.14}, "HSE06": {"program": "our DFT code", "charge": 2, "by_charge_with_fermi_level_at_valence_band_top_eV": {"+2": 0.01, "0": 2.65}}, "rev-vdW-DF2": {"program": "VASP, shifted towards our DFT code", "charge": 2, "energy_eV": 2.16}}, "explaining_quantities": {"about": "These are for the first supercell, and the charges that came out stable, except those whose energy is only an estimate. Each functional relaxes from the last one's structure, and stops once it's predicted to gain under 8 meV more (16 in r²SCAN, after its first step), so distances may be a few hundredths of an Å off its own minimum, or still the last one's. One k-point can split bonds that should be equal, by as much as 6% for a soft centre in a narrow gap, and so a splitting of that size doesn't show a real distortion. A guest's move off its site may be false too. Orbitals are Kohn–Sham ones at the supercell's one k-point, which misses the band edges, and count from that functional's own valence-band top with no correction for the cell's charge, so they aren't transition levels. The nearest atoms needn't all be bonded.", "host_band_edges_on_r²SCAN's_structure_with_the_mean_potentials_aligned": {"r²SCAN": {"valence_band_top_eV": 0.0, "conduction_band_bottom_eV": 1.81}, "HSE06": {"valence_band_top_eV": -0.24, "conduction_band_bottom_eV": 1.85}}, "host_static_permittivity_in_r²SCAN_principal_values": [10.2, 10.2, 10.2], "r²SCAN": {"moments_and_shares": "within VASP's atomic spheres", "by_charge": {"+2": {"no_atom_moved_in_this_functional": true, "nearest_atoms_Å": {"As": [2.49, 2.49, 2.5, 2.5], "Al": [2.89, 2.93, 2.93, 2.94, 2.95, 3.0]}, "largest_move_of_a_host_atom_Å": 0.14, "the_cell's_moment_μB": 0, "highest_filled_orbital": {"eV": -0.16, "percent_on_the_guest": 1}, "lowest_empty_orbital": {"eV": 1.55, "percent_on_the_guest": 34}}, "0": {"nearest_atoms_Å": {"Al": [2.53, 2.53, 2.53, 2.53], "As": [2.82, 2.88, 2.88, 2.89, 2.9, 2.96]}, "largest_move_of_a_host_atom_Å": 0.11, "the_cell's_moment_μB": 0, "highest_filled_orbital": {"eV": 1.1, "percent_on_the_guest": 42}, "lowest_empty_orbital": {"eV": 2.3, "percent_on_the_guest": 5}}}}, "HSE06": {"moments_and_shares": "Hirshfeld's and Voronoi's, in our DFT code", "by_charge": {"+2": {"nearest_atoms_Å": {"As": [2.49, 2.49, 2.5, 2.5], "Al": [2.9, 2.94, 2.94, 2.95, 2.95, 2.99]}, "largest_move_of_a_host_atom_Å": 0.13, "the_cell's_moment_μB": 0, "highest_filled_orbital": {"eV": -0.22, "percent_on_the_guest": 0}, "lowest_empty_orbital": {"eV": 1.95, "percent_on_the_guest": 18}}, "0": {"nearest_atoms_Å": {"Al": [2.55, 2.55, 2.55, 2.55], "As": [2.81, 2.87, 2.87, 2.89, 2.89, 2.95]}, "largest_move_of_a_host_atom_Å": 0.13, "the_cell's_moment_μB": 0, "highest_filled_orbital": {"eV": 1.26, "percent_on_the_guest": 24}, "lowest_empty_orbital": {"eV": 2.61, "percent_on_the_guest": 2}}}}, "DD-RSH-CAM": {"moments_and_shares": "Hirshfeld's and Voronoi's, in our DFT code", "by_charge": {"+2": {"nearest_atoms_Å": {"As": [2.49, 2.5, 2.51, 2.51], "Al": [2.9, 2.94, 2.94, 2.95, 2.95, 2.99]}, "largest_move_of_a_host_atom_Å": 0.13, "the_cell's_moment_μB": 0, "highest_filled_orbital": {"eV": -0.22, "percent_on_the_guest": 0}, "lowest_empty_orbital": {"eV": 2.15, "percent_on_the_guest": 18}}, "+1": {"nearest_atoms_Å": {"Al": [2.6, 2.6, 2.61, 2.62], "As": [2.8, 2.84, 2.85, 2.85, 2.85, 2.89]}, "largest_move_of_a_host_atom_Å": 0.17, "the_cell's_moment_μB": 1, "moment_on_the_guest_μB": 0.24, "highest_filled_orbital": {"eV": 1.16, "percent_on_the_guest": 24}, "lowest_empty_orbital": {"eV": 1.92, "percent_on_the_guest": 23}}, "0": {"nearest_atoms_Å": {"Al": [2.56, 2.56, 2.56, 2.56], "As": [2.8, 2.86, 2.87, 2.88, 2.88, 2.94]}, "largest_move_of_a_host_atom_Å": 0.14, "the_cell's_moment_μB": 0, "highest_filled_orbital": {"eV": 1.36, "percent_on_the_guest": 24}, "lowest_empty_orbital": {"eV": 2.75, "percent_on_the_guest": 2}}}}}, "structure": {"host": {"relaxed_in": "r²SCAN", "relaxed_by": "our DFT code", "cell": {"a": 5.679}, "sites": [["Al", "4a", 0, 0, 0], ["As", "4c", 0.25, 0.25, 0.25]], "starting_structure": "a measured one from the Crystallography Open Database"}, "defect_in_r²SCAN": {"supercell_vectors_Å": [[-8.518, 0.0, 8.518], [0.0, 8.518, 8.518], [-8.518, 8.518, 0.0]], "the_16_nearest_atoms_from_the_guest_by_charge_Å": {"+2": [["As", 1.46, -1.4, 1.46], ["As", -1.46, -1.4, -1.46], ["As", -1.43, 1.49, 1.42], ["As", 1.42, 1.48, -1.44], ["Al", 0.0, -2.89, -0.01], ["Al", 0.01, 0.06, 2.93], ["Al", 2.93, 0.05, 0.01], ["Al", -2.94, 0.06, -0.02], ["Al", -0.02, 0.05, -2.95], ["Al", -0.01, 3.0, -0.01], ["As", 1.43, -4.22, -1.44], ["As", -1.44, -4.22, 1.42], ["As", -1.43, -1.38, 4.25], ["As", 4.26, -1.38, -1.44], ["As", -4.27, -1.38, 1.42], ["As", 1.42, -1.38, -4.28]], "0": [["Al", -1.44, 1.49, -1.44], ["Al", -1.48, -1.42, 1.48], ["Al", 1.47, -1.42, -1.49], ["Al", 1.44, 1.5, 1.44], ["As", -0.01, -2.82, -0.01], ["As", 2.88, 0.06, -0.02], ["As", -0.02, 0.06, 2.88], ["As", -2.89, 0.05, 0.02], ["As", 0.02, 0.05, -2.9], ["As", 0.0, 2.96, 0.0], ["Al", 1.42, -4.21, 1.42], ["Al", -1.44, -4.21, -1.43], ["Al", 4.27, -1.36, 1.42], ["Al", 1.41, -1.36, 4.27], ["Al", -1.43, -1.36, -4.28], ["Al", -4.28, -1.36, -1.42]]}}}, "notes": {"on all the methods": ["Charges from +2 to 0 were calculated, in a supercell of 54 atoms whose images lie 12.0 Å apart. There, at one mean-value k-point, away from Γ, VASP relaxed 41 defect structures with PBEsol, and then, with r²SCAN, the best at each charge that the defect held. A relaxation stops, often at its first step in the second functional, once it is predicted to gain under 4 meV more in the first or 8 meV in the second (16 after its first step), and that gain is counted. One that runs out of steps may have up to 50 meV left. The size correction (after Kumagai and Oba) uses a static permittivity of 10.3. Of the structures in PBEsol, 28 began from random places, at charges of +2, +1 and 0. Where PBEsol left other forms near the best there, the lowest few were relaxed in r²SCAN too. Last, four in PBEsol began from the best structure of a nearby charge. That stage found no clearly lower state that is counted.", "No run was made at a negative charge, since the search stops where PBEsol shows no level of the defect's own for more electrons, so such a state isn't ruled out.", "Only its likeliest places and some random ones were calculated, so a lower one may have been missed.", "A guest that takes a host atom's site, and leaves that atom between the others, can count as this defect too, but the search often misses such forms. The values aren't compared with those of the two as separate defects, which may cost less.", "Only the nearest neighbours are listed, so longer bonds may be left out.", "Every value leaves out spin–orbit coupling, which in r²SCAN narrows the host's gap by 0.09 eV (5%).", "The host was relaxed with its symmetry kept. On a coarser k-mesh that both codes took, VASP's gap with the supercell's PAW files differs from our DFT code's in HSE06 by +0.011 eV (+0.5%), and in DD-RSH-CAM by +0.055 eV (+2.5%). The conduction-band bottom is set by our DFT code's gap, so depths below it from VASP's cells would change by as much against VASP's own.", "DD-RSH-CAM's share of exact exchange comes from the electronic permittivity in r²SCAN, and wasn't made self-consistent. Fitted to the screening in the random-phase approximation on r²SCAN's bands, its inverse range is 1.19 Å⁻¹.", "The search can still miss a lower structure. In 91 settled defects of a random sample, twelve further random starting structures at each charge that they held lowered the least energy at some Fermi level by over 0.1 eV in 11, in r²SCAN's first supercell. The median of those falls was 0.4 eV (17% of the gap), and the largest 1.9 eV. Counting unstable charges too, 27 of 424 states fell by over 0.1 eV. This record's values include no such further random structures.", "To scale any error here, 0.1 eV is 4.8% of this crystal's gap in HSE06. The tests and other runs of ours that the methods' notes cite mostly used earlier builds of the programs."], "on r²SCAN": ["Aligned by the mean electrostatic potential, HSE06's valence-band top lies 0.24 eV below r²SCAN's, and its conduction-band bottom 0.05 eV above r²SCAN's, whose gap is 1.81 eV with the supercell's settings. Unless it is said below, a deep level stays put while those edges move, so its depth changes by that edge's shift.", "With r²SCAN, VASP also relaxed the states that are stable or nearly so in a larger supercell, of 128 atoms whose images lie 16.1 Å apart, and corrected them likewise. That changed their energies by −0.04 eV at +2, −0.03 eV at +1 and −0.03 eV at 0. The results include those changes, while the structures and the relaxation that follows a capture are the first cell's. Any other charge takes the change of the nearest one that was repeated. Counting from the valence-band top, the first cell alone gave (+2/0) at 1.26 eV.", "The level (+2/0) takes more than one electron at once, but there the charge +1 lies 0.02 eV higher, so near that a negative U isn't shown.", "At a charge of +2, it has 4 As at 2.50 Å and 6 Al at 2.89 to 3.00 Å. At a charge of 0, it has 4 Al at 2.53 Å and 6 As at 2.82 to 2.96 Å.", "At a charge of 0 the defect can capture a hole from the valence-band top, which frees 1.24 eV. The atoms then move, by 1.5 amu^½ Å in mass-weighted distance, and give 0.16 eV to phonons, so the emission peaks at 1.08 eV. Of that relaxation, 0.05 eV is the correction for the cell's size, mostly for the ions' polarisation beyond it. The motion and its forces are only those within the cell. By the forces that set off that motion, the phonons' mean energy is 38 meV, and so the Huang–Rhys factor is 4.3. That makes the band 0.19 eV wide at half its height in the cold, and 0.23 eV at 300 K. The two states' parabolas cross 1.8 eV up, which is the classical barrier to capture without light. Any error in HSE06's gap passes into these energies. This capture is at the level (+1/0), 1.24 eV above the valence-band top and 0.85 eV below the conduction-band bottom. That isn't among the levels above, since the state at a charge of +1 misses being stable by 0.02 eV where it comes nearest. In that state, with one unpaired electron and 49% of the atoms' spin on one Zn, it has 4 Al at 2.59 Å and 6 As at 2.80 to 2.89 Å. Stiff modes rule the phonons' mean energy, so the Huang–Rhys factor is a lower bound. In our tests of an earlier version of this method in GaN, emission peaks were 0.15 to 0.9 eV too low, or 4 to 26% of its gap.", "The chemical potentials rest on energies at 0 K in r²SCAN, by our DFT code, of the elements, the host and any competing phases, each relaxed within its symmetry and searched for lower magnetic states in small cells. Those phases were picked from lists of known and predicted crystals by earlier calculations and learned potentials' estimates, so one may have been missed. Unmeasured cells that seem to be only the host with a little of the guest weren't counted."], "on HSE06": ["Our DFT code then relaxed the perfect cell and three of the defect's structures in HSE06, on the same lattice. The perfect cell's atoms hardly moved. The valence-band top is the perfect cell's highest level, moved by HSE06's step from its k-point to the true top, and the gap of 2.1 eV is HSE06's by our DFT code.", "At each structure's end our DFT code searched for a lower electronic state, with the net spin free. The atoms were held in that search, so it can miss a state that is lower only once they have moved. For the states that count it found none more than 0.03 eV lower.", "With r²SCAN, VASP also relaxed the states that are stable or nearly so in a larger supercell, of 128 atoms whose images lie 16.1 Å apart, and corrected them likewise. That changed their energies by −0.04 eV at +2, −0.03 eV at +1 and −0.03 eV at 0. HSE06 wasn't run in that cell, and its energies at those charges are given the same changes. Any other charge takes the change of the nearest one that was repeated.", "As the Fermi level rises through the gap, the defect's charge goes from +2 to 0. (+2/0) lies 1.32 eV above the valence-band top and 0.77 eV below the conduction-band bottom. It takes more than one electron at once, but there the charge +1 lies 0.01 eV higher, so near that a negative U isn't shown. No negative state was found to be stable in the gap.", "Counting from the valence-band top, the study from r²SCAN's energies, in the same gap, has (+2/0) at 1.26 eV.", "At a charge of +2, it has 4 As at 2.49 Å and 6 Al at 2.90 to 2.99 Å. At a charge of 0, it has 4 Al at 2.55 Å and 6 As at 2.81 to 2.95 Å.", "The defect's own relaxation in HSE06 gained 0.00 eV at +2, 0.00 eV at +1 and 0.01 eV at 0.", "The following capture's numbers are only for information, and aren't settled, since one of its two states isn't counted as stable. At a charge of 0 the defect can capture a hole from the valence-band top, which frees 1.31 eV. The atoms then move, by 1.1 amu^½ Å in mass-weighted distance, and give 0.16 eV to phonons, so the emission peaks at 1.15 eV. Of that relaxation, 0.05 eV is the correction for the cell's size, mostly for the ions' polarisation beyond it. The motion and its forces are only those within the cell. By the forces that set off that motion, the phonons' mean energy is 41 meV, and so the Huang–Rhys factor is 3.8. That makes the band 0.19 eV wide at half its height in the cold, and 0.23 eV at 300 K. The two states' parabolas cross 2.1 eV up, which is the classical barrier to capture without light. Any error in HSE06's gap passes into these energies. This capture is at the level (+1/0), 1.31 eV above the valence-band top and 0.78 eV below the conduction-band bottom. That isn't among the levels above, since the state at a charge of +1 misses being stable by 0.01 eV where it comes nearest. In that state, with one unpaired electron, it has 4 Al at 2.60 Å and 6 As at 2.81 to 2.89 Å."], "on DD-RSH-CAM": ["Our DFT code then relaxed the perfect cell and three of the defect's structures in DD-RSH-CAM, on the same lattice. The perfect cell's atoms hardly moved. The valence-band top is the perfect cell's highest level, moved by DD-RSH-CAM's step from its k-point to the true top, and the gap of 2.2 eV is DD-RSH-CAM's by our DFT code. DD-RSH-CAM's share of exact exchange falls from 100% at short range to 12% at long range, which is the inverse of the crystal's electronic permittivity, and is half way between at 0.4 Å.", "At each structure's end our DFT code searched for a lower electronic state, with the net spin free. The atoms were held in that search, so it can miss a state that is lower only once they have moved. For the states that count it found none more than 0.03 eV lower.", "With r²SCAN, VASP also relaxed the states that are stable or nearly so in a larger supercell, of 128 atoms whose images lie 16.1 Å apart, and corrected them likewise. That changed their energies by −0.04 eV at +2, −0.03 eV at +1 and −0.03 eV at 0. DD-RSH-CAM wasn't run in that cell, and its energies at those charges are given the same changes. Any other charge takes the change of the nearest one that was repeated.", "As the Fermi level rises through the gap, the defect's charge goes from +2 to +1, then 0. (+2/+1) lies 1.44 eV above the valence-band top and 0.79 eV below the conduction-band bottom. (+1/0) lies 1.48 eV above the valence-band top and 0.75 eV below the conduction-band bottom. No negative state was found to be stable in the gap.", "Counting from the valence-band top, the study from r²SCAN's energies, in HSE06's gap of 2.1 eV, has (+2/0) at 1.26 eV. That puts (+2/0) 0.83 eV below HSE06's conduction-band bottom.", "At a charge of +2, it has 4 As at 2.50 Å and 6 Al at 2.90 to 2.99 Å. At a charge of +1, with one unpaired electron, it has 4 Al at 2.61 Å and 6 As at 2.80 to 2.89 Å. At a charge of 0, it has 4 Al at 2.56 Å and 6 As at 2.80 to 2.94 Å.", "The defect's own relaxation in DD-RSH-CAM gained 0.01 eV at +2, 0.01 eV at +1 and 0.02 eV at 0.", "At a charge of +1 the defect can capture a hole from the valence-band top, which frees 1.44 eV. The atoms then rearrange, by 19.4 amu^½ Å in mass-weighted distance, and give 0.60 eV to phonons, so the emission peaks at 0.85 eV. Of that relaxation, 0.08 eV is the correction for the cell's size, mostly for the ions' polarisation beyond it. The motion and its forces are only those within the cell. An atom moves by 1.5 Å or more, even to the nearest copy of the final structure. Any error in DD-RSH-CAM's gap passes into these energies. So this capture's relaxation probably includes a step from one well to another, which one pair of parabolas doesn't describe, and no phonon energy, Huang–Rhys factor, barrier or width is given. This hybrid's light, as it's calculated here, wasn't checked against measurement.", "The charge +1 is stable by only 0.02 eV, which is within this method's error, so it may not be stable at all."]}, "run_times": ["HSE06 single point, with a search for lower states, in our DFT code, 2 runs (54 to 55 atoms): 133 to 278 s each on 8 vCPUs (AMD EPYC, Intel Xeon).", "HSE06 relaxation, with a search for lower states, in our DFT code, 4 runs (54 to 55 atoms): 56 to 430 s each on 8 vCPUs (AMD EPYC, Intel Xeon).", "HSE06 band edges of the host in our DFT code (2 atoms): 4 s on 16 vCPUs (AMD EPYC).", "DD-RSH-CAM single point, with a search for lower states, in our DFT code, 2 runs (54 to 55 atoms): 137 to 141 s each on 8 vCPUs (AMD EPYC, Intel Xeon).", "DD-RSH-CAM relaxation, with a search for lower states, in our DFT code, 5 runs (54 to 55 atoms): 70 to 982 s each on 8 vCPUs (AMD EPYC, Intel Xeon).", "DD-RSH-CAM band edges of the host in our DFT code (2 atoms): 8 s on 16 vCPUs (AMD EPYC).", "HSE06 single point of a reference in our DFT code (2 atoms): 15 s on 8 vCPUs (AMD EPYC).", "r²SCAN single point, with a search for lower states, in our DFT code, 3 runs (54 to 55 atoms): 31 to 117 s each on 8 vCPUs (AMD EPYC, Intel Xeon).", "r²SCAN single point of a reference in our DFT code (2 atoms): 4 s on 8 vCPUs (AMD EPYC).", "G₀W₀ of the host in our DFT code (2 atoms): 13 s on 16 vCPUs (Intel Xeon).", "G₀W₀ of a doped supercell in our DFT code, 2 runs (55 atoms): 78 to 81 s each on 16 vCPUs (Intel Xeon)."]}